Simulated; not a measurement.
{"formula": "CH2HgN5", "space_group": "P2_1/c", "property": "infrared spectrum", "method": {"name": "r²SCAN+rVV10, from the harmonic vibrations at Γ and the Born charges, with the response to a field in r²SCAN", "program": "dft", "known_error": "In our tests of r²SCAN on 200 measured infrared and Raman lines of 41 crystals, half of the frequencies were within 1.6% and nine in ten within 7%, soft ones worst, but no intensity was compared with a measurement."}, "notes": ["By symmetry, the optical modes are 27Ag + 27Bg, seen in Raman spectra alone; and 26Au + 25Bu, seen in infrared spectra alone.", "Only a few kinds of bond are examined in naming a mode's motion, so it may also stretch others.", "The lines are at their harmonic, transverse frequencies. Stability away from Γ wasn't calculated. Intensities are areas, averaged over directions and for a mole of the formula as it's written. A relative one has the largest as 100, and is null where symmetry forbids the line. Brackets give the direction of the field that is absorbed. Only the main shares of the kinetic energy are given.", "Harmonic stretches of bonds to H lie several per cent above the real ones.", "The values leave out spin–orbit coupling.", "The remaining notes are on the crystal's structure and ground state.", "The gap in r²SCAN+rVV10 is typically 20 to 30% too narrow, by our tests."], "caution": "Some of these results are doubtful; see the notes after them.", "structure": {"cell": {"a": 5.073, "b": 13.016, "c": 6.613, "beta": 104.12}, "sites": [["Hg", "4e", 0.0498, 0.0948, 0.031], ["C", "4e", 0.4349, 0.7218, 0.2381], ["N", "4e", 0.2422, 0.1726, 0.6271], ["N", "4e", 0.3063, 0.2265, 0.1504], ["N", "4e", 0.2864, 0.6347, 0.1874], ["N", "4e", 0.3406, 0.6828, 0.6942], ["N", "4e", 0.4519, 0.1193, 0.7199], ["H", "4e", 0.1215, 0.6406, 0.0631], ["H", "4e", 0.3904, 0.5675, 0.1956]], "relaxed_in": "r²SCAN+rVV10", "starting_structure": "a measured one from the Crystallography Open Database"}, "values": {"infrared_active_lines": 51, "strongest_line_cm-1": 3312, "its_intensity_km_per_mol": 1096, "total_intensity_km_per_mol": 3998, "highest_polar_longitudinal_frequency_cm-1": 3513, "lines": [{"frequency_cm-1": 21, "symmetry": "Ag", "relative_intensity": null, "raman_active": true, "kinetic_energy": "Hg 74%, N 22%"}, {"frequency_cm-1": 24, "symmetry": "Au (∥ b)", "relative_intensity": 0, "raman_active": false, "kinetic_energy": "Hg 89%"}, {"frequency_cm-1": 33, "symmetry": "Ag", "relative_intensity": null, "raman_active": true, "kinetic_energy": "Hg 67%, N 28%"}, {"frequency_cm-1": 46, "symmetry": "Bg", "relative_intensity": null, "raman_active": true, "kinetic_energy": "Hg 97%"}, {"frequency_cm-1": 54, "symmetry": "Bg", "relative_intensity": null, "raman_active": true, "kinetic_energy": "Hg 95%"}, {"frequency_cm-1": 55, "symmetry": "Bu (⊥ b)", "relative_intensity": 0, "raman_active": false, "kinetic_energy": "N 57%, Hg 33%", "motion": "shifts CH₂N₅ groups"}, {"frequency_cm-1": 65, "symmetry": "Au (∥ b)", "relative_intensity": 0, "raman_active": false, "kinetic_energy": "Hg 85%"}, {"frequency_cm-1": 72, "symmetry": "Bu (⊥ b)", "relative_intensity": 1, "raman_active": false, "kinetic_energy": "Hg 72%, N 24%"}, {"frequency_cm-1": 74, "symmetry": "Ag", "relative_intensity": null, "raman_active": true, "kinetic_energy": "N 56%, Hg 36%", "motion": "shifts CH₂N₅ groups"}, {"frequency_cm-1": 88, "symmetry": "Bu (⊥ b)", "relative_intensity": 2, "raman_active": false, "kinetic_energy": "N 59%, Hg 31%", "motion": "shifts CH₂N₅ groups"}, {"frequency_cm-1": 90, "symmetry": "Au (∥ b)", "relative_intensity": 0, "raman_active": false, "kinetic_energy": "N 86%", "motion": "turns CH₂N₅ groups"}, {"frequency_cm-1": 93, "symmetry": "Ag", "relative_intensity": null, "raman_active": true, "kinetic_energy": "N 72%, Hg 17%", "motion": "shifts CH₂N₅ groups"}, {"frequency_cm-1": 99, "symmetry": "Bg", "relative_intensity": null, "raman_active": true, "kinetic_energy": "N 85%", "motion": "shifts CH₂N₅ groups"}, {"frequency_cm-1": 107, "symmetry": "Au (∥ b)", "relative_intensity": 0, "raman_active": false, "kinetic_energy": "N 59%, Hg 31%"}, {"frequency_cm-1": 108, "symmetry": "Bg", "relative_intensity": null, "raman_active": true, "kinetic_energy": "N 92%", "motion": "turns CH₂N₅ groups"}, {"frequency_cm-1": 152, "symmetry": "Ag", "relative_intensity": null, "raman_active": true, "kinetic_energy": "N 81%", "motion": "turns CH₂N₅ groups"}, {"frequency_cm-1": 154, "symmetry": "Bg", "relative_intensity": null, "raman_active": true, "kinetic_energy": "N 72%, C 16%", "motion": "shifts CH₂N₅ groups"}, {"frequency_cm-1": 156, "symmetry": "Au (∥ b)", "relative_intensity": 0, "raman_active": false, "kinetic_energy": "N 79%, C 16%", "motion": "shifts CH₂N₅ groups"}, {"frequency_cm-1": 159, "symmetry": "Ag", "relative_intensity": null, "raman_active": true, "kinetic_energy": "N 52%, Hg 39%"}, {"frequency_cm-1": 166, "symmetry": "Bu (⊥ b)", "relative_intensity": 0, "raman_active": false, "kinetic_energy": "N 86%", "motion": "turns CH₂N₅ groups"}, {"frequency_cm-1": 169, "symmetry": "Bg", "relative_intensity": null, "raman_active": true, "kinetic_energy": "N 50%, Hg 47%"}, {"frequency_cm-1": 175, "symmetry": "Ag", "relative_intensity": null, "raman_active": true, "kinetic_energy": "N 84%", "motion": "turns CH₂N₅ groups"}, {"frequency_cm-1": 176, "symmetry": "Au (∥ b)", "relative_intensity": 3, "raman_active": false, "kinetic_energy": "N 86%", "motion": "turns CH₂N₅ groups"}, {"frequency_cm-1": 176, "symmetry": "Bu (⊥ b)", "relative_intensity": 0, "raman_active": false, "kinetic_energy": "N 98%", "motion": "turns CH₂N₅ groups"}, {"frequency_cm-1": 178, "symmetry": "Ag", "relative_intensity": null, "raman_active": true, "kinetic_energy": "N 92%", "motion": "turns CH₂N₅ groups"}, {"frequency_cm-1": 182, "symmetry": "Au (∥ b)", "relative_intensity": 0, "raman_active": false, "kinetic_energy": "N 94%", "motion": "turns CH₂N₅ groups"}, {"frequency_cm-1": 182, "symmetry": "Bu (⊥ b)", "relative_intensity": 0, "raman_active": false, "kinetic_energy": "N 74%", "motion": "turns CH₂N₅ groups"}, {"frequency_cm-1": 188, "symmetry": "Bg", "relative_intensity": null, "raman_active": true, "kinetic_energy": "N 93%", "motion": "turns CH₂N₅ groups"}, {"frequency_cm-1": 197, "symmetry": "Bg", "relative_intensity": null, "raman_active": true, "kinetic_energy": "N 73%", "motion": "turns CH₂N₅ groups"}, {"frequency_cm-1": 201, "symmetry": "Bu (⊥ b)", "relative_intensity": 9, "raman_active": false, "kinetic_energy": "N 82%"}, {"frequency_cm-1": 219, "symmetry": "Au (∥ b)", "relative_intensity": 5, "raman_active": false, "kinetic_energy": "N 76%", "motion": "shifts CH₂N₅ groups"}, {"frequency_cm-1": 234, "symmetry": "Ag", "relative_intensity": null, "raman_active": true, "kinetic_energy": "Hg 54%, N 43%"}, {"frequency_cm-1": 253, "symmetry": "Bg", "relative_intensity": null, "raman_active": true, "kinetic_energy": "N 56%, Hg 37%", "motion": "shifts CH₂N₅ groups"}, {"frequency_cm-1": 363, "symmetry": "Bu (⊥ b)", "relative_intensity": 0, "raman_active": false, "kinetic_energy": "N 81%", "motion": "bends CH₂N₅ groups"}, {"frequency_cm-1": 367, "symmetry": "Ag", "relative_intensity": null, "raman_active": true, "kinetic_energy": "N 82%", "motion": "bends CH₂N₅ groups"}, {"frequency_cm-1": 370, "symmetry": "Bg", "relative_intensity": null, "raman_active": true, "kinetic_energy": "N 80%, C 15%", "motion": "bends CH₂N₅ groups"}, {"frequency_cm-1": 373, "symmetry": "Au (∥ b)", "relative_intensity": 0, "raman_active": false, "kinetic_energy": "N 82%", "motion": "bends CH₂N₅ groups"}, {"frequency_cm-1": 458, "symmetry": "Au (∥ b)", "relative_intensity": 4, "raman_active": false, "kinetic_energy": "N 57%, H 28%", "motion": "bends CH₂N₅ groups"}, {"frequency_cm-1": 459, "symmetry": "Bg", "relative_intensity": null, "raman_active": true, "kinetic_energy": "N 58%, H 26%, C 16%", "motion": "bends CH₂N₅ groups"}, {"frequency_cm-1": 466, "symmetry": "Bu (⊥ b)", "relative_intensity": 8, "raman_active": false, "kinetic_energy": "N 58%, H 27%, C 15%", "motion": "bends CH₂N₅ groups"}, {"frequency_cm-1": 471, "symmetry": "Ag", "relative_intensity": null, "raman_active": true, "kinetic_energy": "N 59%, H 26%, C 15%", "motion": "bends CH₂N₅ groups"}, {"frequency_cm-1": 573, "symmetry": "Au (∥ b)", "relative_intensity": 4, "raman_active": false, "kinetic_energy": "H 82%, N 17%", "motion": "bends CH₂N₅ groups"}, {"frequency_cm-1": 581, "symmetry": "Bu (⊥ b)", "relative_intensity": 5, "raman_active": false, "kinetic_energy": "H 87%", "motion": "bends CH₂N₅ groups"}, {"frequency_cm-1": 593, "symmetry": "Ag", "relative_intensity": null, "raman_active": true, "kinetic_energy": "H 85%", "motion": "bends CH₂N₅ groups"}, {"frequency_cm-1": 594, "symmetry": "Bg", "relative_intensity": null, "raman_active": true, "kinetic_energy": "H 86%", "motion": "bends CH₂N₅ groups"}, {"frequency_cm-1": 701, "symmetry": "Au (∥ b)", "relative_intensity": 9, "raman_active": false, "kinetic_energy": "H 57%, N 41%", "motion": "bends CH₂N₅ groups"}, {"frequency_cm-1": 706, "symmetry": "Bg", "relative_intensity": null, "raman_active": true, "kinetic_energy": "N 58%, H 40%", "motion": "bends CH₂N₅ groups"}, {"frequency_cm-1": 717, "symmetry": "Ag", "relative_intensity": null, "raman_active": true, "kinetic_energy": "N 51%, H 48%", "motion": "bends CH₂N₅ groups"}, {"frequency_cm-1": 717, "symmetry": "Bu (⊥ b)", "relative_intensity": 14, "raman_active": false, "kinetic_energy": "N 72%, H 27%", "motion": "bends CH₂N₅ groups"}, {"frequency_cm-1": 719, "symmetry": "Bu (⊥ b)", "relative_intensity": 26, "raman_active": false, "kinetic_energy": "N 55%, H 43%", "motion": "bends CH₂N₅ groups"}, {"frequency_cm-1": 722, "symmetry": "Ag", "relative_intensity": null, "raman_active": true, "kinetic_energy": "N 70%, H 28%", "motion": "bends CH₂N₅ groups"}, {"frequency_cm-1": 727, "symmetry": "Au (∥ b)", "relative_intensity": 2, "raman_active": false, "kinetic_energy": "N 77%, H 23%", "motion": "bends CH₂N₅ groups"}, {"frequency_cm-1": 730, "symmetry": "Bg", "relative_intensity": null, "raman_active": true, "kinetic_energy": "N 66%, H 34%", "motion": "bends CH₂N₅ groups"}, {"frequency_cm-1": 750, "symmetry": "Bu (⊥ b)", "relative_intensity": 1, "raman_active": false, "kinetic_energy": "C 60%, N 38%", "motion": "bends CH₂N₅ groups"}, {"frequency_cm-1": 750, "symmetry": "Ag", "relative_intensity": null, "raman_active": true, "kinetic_energy": "C 60%, N 38%", "motion": "bends CH₂N₅ groups"}, {"frequency_cm-1": 753, "symmetry": "Bg", "relative_intensity": null, "raman_active": true, "kinetic_energy": "N 49%, C 45%", "motion": "bends CH₂N₅ groups"}, {"frequency_cm-1": 753, "symmetry": "Au (∥ b)", "relative_intensity": 0, "raman_active": false, "kinetic_energy": "C 48%, N 48%", "motion": "bends CH₂N₅ groups"}, {"frequency_cm-1": 767, "symmetry": "Bg", "relative_intensity": null, "raman_active": true, "kinetic_energy": "N 57%, C 23%, H 20%", "motion": "bends CH₂N₅ groups"}, {"frequency_cm-1": 768, "symmetry": "Au (∥ b)", "relative_intensity": 3, "raman_active": false, "kinetic_energy": "N 62%, C 21%, H 17%", "motion": "bends CH₂N₅ groups"}, {"frequency_cm-1": 770, "symmetry": "Bu (⊥ b)", "relative_intensity": 8, "raman_active": false, "kinetic_energy": "N 66%, H 25%", "motion": "bends CH₂N₅ groups"}, {"frequency_cm-1": 772, "symmetry": "Ag", "relative_intensity": null, "raman_active": true, "kinetic_energy": "N 69%, H 22%", "motion": "bends CH₂N₅ groups"}, {"frequency_cm-1": 1023, "symmetry": "Bg", "relative_intensity": null, "raman_active": true, "kinetic_energy": "N 91%"}, {"frequency_cm-1": 1025, "symmetry": "Au (∥ b)", "relative_intensity": 0, "raman_active": false, "kinetic_energy": "N 92%"}, {"frequency_cm-1": 1029, "symmetry": "Bu (⊥ b)", "relative_intensity": 1, "raman_active": false, "kinetic_energy": "N 91%"}, {"frequency_cm-1": 1030, "symmetry": "Ag", "relative_intensity": null, "raman_active": true, "kinetic_energy": "N 92%"}, {"frequency_cm-1": 1104, "symmetry": "Ag", "relative_intensity": null, "raman_active": true, "kinetic_energy": "N 70%, H 26%", "motion": "bends CH₂N₅ groups"}, {"frequency_cm-1": 1107, "symmetry": "Bu (⊥ b)", "relative_intensity": 10, "raman_active": false, "kinetic_energy": "N 77%, H 20%"}, {"frequency_cm-1": 1109, "symmetry": "Au (∥ b)", "relative_intensity": 10, "raman_active": false, "kinetic_energy": "N 84%"}, {"frequency_cm-1": 1114, "symmetry": "Bu (⊥ b)", "relative_intensity": 0, "raman_active": false, "kinetic_energy": "N 94%", "motion": "stretches Hg–N"}, {"frequency_cm-1": 1114, "symmetry": "Bg", "relative_intensity": null, "raman_active": true, "kinetic_energy": "N 77%, H 20%", "motion": "bends CH₂N₅ groups"}, {"frequency_cm-1": 1115, "symmetry": "Bg", "relative_intensity": null, "raman_active": true, "kinetic_energy": "N 99%", "motion": "stretches N–N"}, {"frequency_cm-1": 1116, "symmetry": "Ag", "relative_intensity": null, "raman_active": true, "kinetic_energy": "N 95%", "motion": "stretches Hg–N"}, {"frequency_cm-1": 1116, "symmetry": "Au (∥ b)", "relative_intensity": 0, "raman_active": false, "kinetic_energy": "N 88%", "motion": "stretches Hg–N"}, {"frequency_cm-1": 1146, "symmetry": "Au (∥ b)", "relative_intensity": 4, "raman_active": false, "kinetic_energy": "N 74%, H 25%"}, {"frequency_cm-1": 1151, "symmetry": "Bg", "relative_intensity": null, "raman_active": true, "kinetic_energy": "N 67%, H 32%", "motion": "bends CH₂N₅ groups"}, {"frequency_cm-1": 1153, "symmetry": "Ag", "relative_intensity": null, "raman_active": true, "kinetic_energy": "N 70%, H 28%", "motion": "bends CH₂N₅ groups"}, {"frequency_cm-1": 1159, "symmetry": "Bu (⊥ b)", "relative_intensity": 0, "raman_active": false, "kinetic_energy": "N 59%, H 39%", "motion": "bends CH₂N₅ groups"}, {"frequency_cm-1": 1161, "symmetry": "Bu (⊥ b)", "relative_intensity": 0, "raman_active": false, "kinetic_energy": "N 94%"}, {"frequency_cm-1": 1162, "symmetry": "Ag", "relative_intensity": null, "raman_active": true, "kinetic_energy": "N 87%"}, {"frequency_cm-1": 1171, "symmetry": "Bg", "relative_intensity": null, "raman_active": true, "kinetic_energy": "N 82%, H 16%"}, {"frequency_cm-1": 1172, "symmetry": "Au (∥ b)", "relative_intensity": 0, "raman_active": false, "kinetic_energy": "N 78%, H 20%"}, {"frequency_cm-1": 1287, "symmetry": "Ag", "relative_intensity": null, "raman_active": true, "kinetic_energy": "N 99%", "motion": "stretches N–N"}, {"frequency_cm-1": 1287, "symmetry": "Bu (⊥ b)", "relative_intensity": 2, "raman_active": false, "kinetic_energy": "N 99%", "motion": "stretches N–N"}, {"frequency_cm-1": 1291, "symmetry": "Au (∥ b)", "relative_intensity": 0, "raman_active": false, "kinetic_energy": "N 100%", "motion": "stretches N–N"}, {"frequency_cm-1": 1291, "symmetry": "Bg", "relative_intensity": null, "raman_active": true, "kinetic_energy": "N 100%", "motion": "stretches N–N"}, {"frequency_cm-1": 1468, "symmetry": "Bu (⊥ b)", "relative_intensity": 9, "raman_active": false, "kinetic_energy": "C 54%, N 29%, H 17%", "motion": "stretches C–N antisymmetrically"}, {"frequency_cm-1": 1470, "symmetry": "Au (∥ b)", "relative_intensity": 4, "raman_active": false, "kinetic_energy": "C 54%, N 29%, H 17%", "motion": "stretches C–N antisymmetrically"}, {"frequency_cm-1": 1470, "symmetry": "Bg", "relative_intensity": null, "raman_active": true, "kinetic_energy": "C 55%, N 29%, H 16%", "motion": "stretches C–N antisymmetrically"}, {"frequency_cm-1": 1471, "symmetry": "Ag", "relative_intensity": null, "raman_active": true, "kinetic_energy": "C 53%, N 29%, H 17%", "motion": "stretches C–N antisymmetrically"}, {"frequency_cm-1": 1555, "symmetry": "Bu (⊥ b)", "relative_intensity": 20, "raman_active": false, "kinetic_energy": "C 71%, N 17%", "motion": "stretches C–N antisymmetrically"}, {"frequency_cm-1": 1556, "symmetry": "Ag", "relative_intensity": null, "raman_active": true, "kinetic_energy": "C 71%, N 17%", "motion": "stretches C–N antisymmetrically"}, {"frequency_cm-1": 1568, "symmetry": "Au (∥ b)", "relative_intensity": 25, "raman_active": false, "kinetic_energy": "C 71%, N 16%", "motion": "stretches C–N antisymmetrically"}, {"frequency_cm-1": 1579, "symmetry": "Bg", "relative_intensity": null, "raman_active": true, "kinetic_energy": "C 67%, H 18%, N 15%", "motion": "stretches C–N antisymmetrically"}, {"frequency_cm-1": 1660, "symmetry": "Au (∥ b)", "relative_intensity": 13, "raman_active": false, "kinetic_energy": "H 81%", "motion": "bends CH₂N₅ groups"}, {"frequency_cm-1": 1663, "symmetry": "Bu (⊥ b)", "relative_intensity": 4, "raman_active": false, "kinetic_energy": "H 80%", "motion": "bends CH₂N₅ groups"}, {"frequency_cm-1": 1670, "symmetry": "Ag", "relative_intensity": null, "raman_active": true, "kinetic_energy": "H 81%", "motion": "bends CH₂N₅ groups"}, {"frequency_cm-1": 1670, "symmetry": "Bg", "relative_intensity": null, "raman_active": true, "kinetic_energy": "H 76%, N 15%", "motion": "bends CH₂N₅ groups"}, {"frequency_cm-1": 3312, "symmetry": "Bu (⊥ b)", "relative_intensity": 100, "raman_active": false, "kinetic_energy": "H 94%", "motion": "stretches N–H"}, {"frequency_cm-1": 3312, "symmetry": "Ag", "relative_intensity": null, "raman_active": true, "kinetic_energy": "H 94%", "motion": "stretches N–H"}, {"frequency_cm-1": 3321, "symmetry": "Au (∥ b)", "relative_intensity": 1, "raman_active": false, "kinetic_energy": "H 95%", "motion": "stretches N–H"}, {"frequency_cm-1": 3323, "symmetry": "Bg", "relative_intensity": null, "raman_active": true, "kinetic_energy": "H 94%", "motion": "stretches N–H"}, {"frequency_cm-1": 3502, "symmetry": "Ag", "relative_intensity": null, "raman_active": true, "kinetic_energy": "H 92%", "motion": "stretches N–H"}, {"frequency_cm-1": 3503, "symmetry": "Bg", "relative_intensity": null, "raman_active": true, "kinetic_energy": "H 92%", "motion": "stretches N–H"}, {"frequency_cm-1": 3504, "symmetry": "Au (∥ b)", "relative_intensity": 36, "raman_active": false, "kinetic_energy": "H 92%", "motion": "stretches N–H"}, {"frequency_cm-1": 3510, "symmetry": "Bu (⊥ b)", "relative_intensity": 16, "raman_active": false, "kinetic_energy": "H 92%", "motion": "stretches N–H"}]}, "ground_state": {"method": "r²SCAN+rVV10", "program": "dft", "energy_above_hull_meV_per_atom": 256, "magnetic_order": "none"}, "notes_on_the_results": {"notes": ["The Born charges, as means over directions and each element's atoms, are 1.69 for Hg, 1.08 for C, −0.76 for N and 0.51 for H. A line's dipole needn't follow from the mean Born charges, since their principal values run from 1.05 to 2.18 for Hg, from 0.29 to 2.30 for C, from −2.22 to 0.54 for N and from 0.13 to 1.14 for H.", "The lowest vibration at Γ, at 21 cm⁻¹, is too near zero to tell whether the crystal would distort."]}, "run_times": {"this_property": ["r²SCAN+rVV10 finite-difference Γ-point phonons with their ground state (36 atoms, 24 k-points): 6.3 min on 16 vCPUs (Intel Xeon).", "r²SCAN DFPT permittivity and Born charges with their ground state (36 atoms, 24 k-points, further k-points of its own for the field's response): 29 s on 16 vCPUs (Intel Xeon).", "Together these used 1.8 vCPU-hours."]}}